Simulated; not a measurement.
{"material": "amorphous Al₀.₅Hf₀.₅O₁.₅N₀.₁₇ on 4H-SiC", "family": "amorphous insulators on GaN and silicon carbide", "design": {"channel": "4H-SiC", "host": "Al", "guest": "Hf", "share": 0.5, "nitrogen": 0.1}, "what": "one cell of amorphous Al₀.₅Hf₀.₅O₁.₅N₀.₁₇", "formula": "Al21Hf21N7O63", "method": "Quenched from the melt with the learned potential PET-MAD, which also gave the vibrations, and relaxed with its cell in r²SCAN (our DFT code). The gap with vibrations is from one snapshot, so its difference from the gap at rest is noisy. A gap is at Γ. It passes over one filled level for every 20 anions, and up to as many empty ones that are spread over fewer than ten atoms. The optical permittivity is from r²SCAN in VASP.", "check_against_measurements": {"summary": "Barriers for holes were compared with 18 photoemission values from three groups, mostly of simple oxides on GaN. A change of insulator within one group's values was 0.63 eV off, against 1.03 eV for predicting no change, but among the metal oxides alone it was hardly better than predicting no change. Barriers for electrons failed the same check (1.6 eV off, no better than no change), and oxynitrides, the interface's own dipole and the other properties are unchecked.", "properties": {"barrier for holes": {"bar": "missed, with an error in a change of 0.63 eV, where 0.5 was allowed and predicting no change gives 1.03", "least_change_taken_as_resolved": "0.65 eV"}}, "failed": {"barrier for electrons": "an error in a change of 1.63 eV, against a bar of 0.50 and 1.60 for predicting no change"}}, "known_limit": "Against 12 measured cases on GaN and SiC, ten of this method's conduction edges were within about 0.8 eV, as often high as low. MgO's was about 3 eV too low, and that of an oxide of Al and Ti 1.5 eV too high. So a change in the barrier for electrons between insulators was no better than predicting none.", "caveats": ["By our own rule, a cell is partly crystallised if its cations' strongest Bragg peak is over half a perfect crystal's. Glassy ones have 0.15 to 0.4 of it, and some lie between.", "The hybrid's gaps of these glasses can miss those of real films by about 2 eV either way. Silica's is 9.9 eV against a measured 8.9 (Afanas'ev and Stesmans, 2000), and MgO's barriers on GaN are 2.3 eV for holes and 0.1 for electrons, against a measured 1.2 and 2.8 (Supardan and colleagues, 2019)."], "quench_ps": 13.8, "partly_crystallised": false, "density_g_cm3": 6.661, "optical_permittivity_zz": 3.705, "gap_ev": {"r2scan": 4.168, "hse06": 5.129, "dielectric_dependent_pbe0": 6.046, "dielectric_dependent_pbe0_with_vibrations": 5.569}, "cations": {"Al": {"anions_around": 4.619, "median_bond_angstrom": 1.841}, "Hf": {"anions_around": 6.571, "median_bond_angstrom": 2.137}}, "largest_force_left_ev_angstrom": 0.027, "structure_from_learned_potential": {"lattice_angstrom": [[11.074, 0.0, 0.0], [0.0, 11.074, 0.0], [0.0, 0.0, 11.074]], "sites_fractional": [["N", 0.7477, 0.2708, 0.4928], ["O", 0.5832, 0.8363, 0.9628], ["Hf", 0.502, 0.4803, 0.8111], ["Hf", 0.4535, 0.1874, 0.7811], ["Al", 0.7423, 0.1379, 0.1006], ["O", 0.4948, 0.3199, 0.1755], ["O", 0.3893, 0.0831, 0.1598], ["Al", 0.2307, 0.12, 0.1296], ["Al", 0.4718, 0.8651, 0.3672], ["O", 0.4892, 0.7916, 0.7393], ["Al", 0.946, 0.0992, 0.7745], ["O", 0.2745, 0.2263, 0.8682], ["O", 0.1012, 0.7594, 0.9058], ["Al", 0.7306, 0.2825, 0.8644], ["Al", 0.0955, 0.0383, 0.3704], ["Al", 0.4841, 0.1732, 0.2624], ["Hf", 0.8848, 0.6175, 0.5939], ["O", 0.0702, 0.6009, 0.6841], ["Al", 0.5673, 0.3612, 0.0423], ["O", 0.5065, 0.2408, 0.5835], ["O", 0.3945, 0.8934, 0.5177], ["O", 0.5243, 0.5354, 0.6182], ["Hf", 0.4728, 0.9573, 0.047], ["Hf", 0.749, 0.9251, 0.9277], ["O", 0.8573, 0.5889, 0.7846], ["O", 0.9798, 0.1339, 0.416], ["O", 0.5629, 0.8814, 0.2273], ["Al", 0.711, 0.3941, 0.3889], ["O", 0.3882, 0.6072, 0.887], ["O", 0.8145, 0.9845, 0.1535], ["O", 0.095, 0.8778, 0.3824], ["O", 0.0397, 0.3574, 0.1518], ["O", 0.6181, 0.6481, 0.8286], ["O", 0.5812, 0.5068, 0.9917], ["Hf", 0.9273, 0.2641, 0.5346], ["Hf", 0.1603, 0.579, 0.5274], ["Hf", 0.9852, 0.0326, 0.0744], ["O", 0.3274, 0.5537, 0.4384], ["O", 0.9842, 0.3597, 0.3801], ["O", 0.275, 0.8924, 0.757], ["O", 0.3853, 0.5598, 0.1965], ["Al", 0.9164, 0.5061, 0.3351], ["O", 0.6895, 0.9965, 0.4802], ["O", 0.3289, 0.795, 0.3243], ["N", 0.096, 0.0979, 0.2212], ["O", 0.1086, 0.1606, 0.9949], ["Hf", 0.9797, 0.4428, 0.7851], ["Hf", 0.9775, 0.7678, 0.3052], ["O", 0.1784, 0.6618, 0.0937], ["O", 0.3644, 0.787, 0.0202], ["Hf", 0.423, 0.4068, 0.5237], ["O", 0.8859, 0.1982, 0.1516], ["O", 0.2035, 0.7539, 0.5642], ["O", 0.1556, 0.4171, 0.8224], ["O", 0.3026, 0.4498, 0.0268], ["Al", 0.4106, 0.9063, 0.6765], ["Al", 0.3952, 0.6447, 0.3295], ["N", 0.865, 0.0731, 0.9255], ["Al", 0.7299, 0.5545, 0.8906], ["O", 0.2217, 0.398, 0.5553], ["N", 0.717, 0.7198, 0.5768], ["Hf", 0.2008, 0.2928, 0.7024], ["O", 0.5651, 0.4582, 0.4086], ["O", 0.8808, 0.3317, 0.895], ["O", 0.0316, 0.84, 0.1313], ["O", 0.8532, 0.7916, 0.9703], ["O", 0.2557, 0.2779, 0.1532], ["O", 0.2116, 0.9713, 0.031], ["O", 0.8141, 0.5563, 0.0228], ["O", 0.9203, 0.4371, 0.6089], ["Al", 0.3565, 0.3989, 0.1693], ["Hf", 0.2161, 0.0475, 0.8558], ["Al", 0.6191, 0.6044, 0.4899], ["Hf", 0.1079, 0.8106, 0.7316], ["O", 0.9409, 0.615, 0.2067], ["O", 0.6834, 0.4226, 0.803], ["Al", 0.3218, 0.6096, 0.0431], ["Hf", 0.8766, 0.3938, 0.079], ["O", 0.022, 0.4907, 0.9765], ["Al", 0.6408, 0.7543, 0.7149], ["O", 0.4145, 0.0374, 0.891], ["Al", 0.4797, 0.7369, 0.8941], ["O", 0.2311, 0.0324, 0.4502], ["O", 0.5299, 0.7069, 0.3965], ["O", 0.9548, 0.7979, 0.6185], ["Al", 0.1891, 0.8111, 0.0389], ["Hf", 0.9747, 0.6685, 0.0263], ["O", 0.7782, 0.5374, 0.4433], ["Al", 0.0026, 0.2384, 0.2641], ["O", 0.4905, 0.0349, 0.3704], ["N", 0.0206, 0.2422, 0.7043], ["O", 0.4999, 0.3092, 0.9081], ["O", 0.7079, 0.2856, 0.0296], ["O", 0.8361, 0.8544, 0.3747], ["O", 0.6286, 0.0487, 0.0227], ["O", 0.3977, 0.2511, 0.3855], ["Hf", 0.8093, 0.8907, 0.5737], ["O", 0.5024, 0.0371, 0.6553], ["O", 0.7277, 0.887, 0.7475], ["O", 0.6491, 0.1428, 0.2404], ["Hf", 0.3901, 0.1052, 0.5048], ["Hf", 0.1566, 0.3476, 0.0002], ["Al", 0.2439, 0.8611, 0.4511], ["O", 0.8457, 0.0766, 0.6413], ["O", 0.3895, 0.3689, 0.7135], ["O", 0.6525, 0.1785, 0.7753], ["Hf", 0.6998, 0.9732, 0.2955], ["O", 0.2947, 0.1327, 0.6714], ["N", 0.0082, 0.6199, 0.4307], ["N", 0.0621, 0.9828, 0.7794], ["O", 0.7965, 0.4152, 0.2504], ["Hf", 0.6701, 0.143, 0.5945]]}, "structure_after_r2scan": {"lattice_angstrom": [[11.3, -0.018, 0.141], [-0.018, 10.913, -0.007], [0.141, -0.007, 10.96]], "sites_fractional": [["N", 0.7479, 0.2708, 0.4965], ["O", 0.5854, 0.834, 0.9666], ["Hf", 0.5111, 0.4767, 0.8074], ["Hf", 0.4514, 0.1886, 0.7836], ["Al", 0.7389, 0.1395, 0.0996], ["O", 0.4901, 0.3158, 0.1705], ["O", 0.3908, 0.0754, 0.1709], ["Al", 0.2373, 0.1082, 0.1421], ["Al", 0.4757, 0.8642, 0.3699], ["O", 0.4895, 0.7918, 0.7441], ["Al", 0.9454, 0.1027, 0.7752], ["O", 0.2699, 0.2278, 0.871], ["O", 0.108, 0.7553, 0.9076], ["Al", 0.7449, 0.2602, 0.8695], ["Al", 0.0971, 0.0359, 0.3682], ["Al", 0.4881, 0.173, 0.2644], ["Hf", 0.8833, 0.6195, 0.5951], ["O", 0.069, 0.604, 0.6848], ["Al", 0.5704, 0.3616, 0.0402], ["O", 0.5063, 0.2396, 0.5809], ["O", 0.3898, 0.8936, 0.5204], ["O", 0.5318, 0.5339, 0.6176], ["Hf", 0.4699, 0.958, 0.0443], ["Hf", 0.7433, 0.9287, 0.929], ["O", 0.8565, 0.5879, 0.783], ["O", 0.9824, 0.1295, 0.418], ["O", 0.5687, 0.8779, 0.23], ["Al", 0.7123, 0.3928, 0.3897], ["O", 0.3979, 0.5986, 0.8935], ["O", 0.8046, 0.9826, 0.1406], ["O", 0.1029, 0.8734, 0.3772], ["O", 0.0367, 0.3552, 0.1497], ["O", 0.6236, 0.6465, 0.8246], ["O", 0.59, 0.5093, 0.9926], ["Hf", 0.924, 0.2612, 0.5368], ["Hf", 0.158, 0.5771, 0.5252], ["Hf", 0.9787, 0.038, 0.0671], ["O", 0.33, 0.5563, 0.4417], ["O", 0.9801, 0.3565, 0.3788], ["O", 0.2679, 0.8915, 0.756], ["O", 0.3884, 0.5552, 0.1956], ["Al", 0.9169, 0.5055, 0.3365], ["O", 0.6897, 0.9953, 0.4815], ["O", 0.3373, 0.7951, 0.3221], ["N", 0.0907, 0.0938, 0.2149], ["O", 0.0885, 0.1593, 0.9774], ["Hf", 0.9814, 0.4427, 0.7839], ["Hf", 0.9817, 0.7685, 0.3035], ["O", 0.1824, 0.6678, 0.106], ["O", 0.3669, 0.7863, 0.0185], ["Hf", 0.4257, 0.4082, 0.5221], ["O", 0.8841, 0.1937, 0.1525], ["O", 0.2004, 0.7543, 0.5613], ["O", 0.1538, 0.4191, 0.821], ["O", 0.2892, 0.4524, 0.032], ["Al", 0.4067, 0.9036, 0.6816], ["Al", 0.4017, 0.6426, 0.3289], ["N", 0.8408, 0.0961, 0.9169], ["Al", 0.7294, 0.5488, 0.8918], ["O", 0.2215, 0.3962, 0.5527], ["N", 0.7197, 0.7237, 0.5742], ["Hf", 0.2007, 0.2937, 0.701], ["O", 0.5693, 0.4581, 0.4061], ["O", 0.8832, 0.3377, 0.8987], ["O", 0.03, 0.8442, 0.1273], ["O", 0.8632, 0.8075, 0.9613], ["O", 0.2541, 0.2678, 0.1464], ["O", 0.2202, 0.9747, 0.0337], ["O", 0.8156, 0.5643, 0.0212], ["O", 0.9254, 0.4379, 0.6065], ["Al", 0.353, 0.3924, 0.1645], ["Hf", 0.2107, 0.0487, 0.8559], ["Al", 0.6236, 0.6053, 0.4894], ["Hf", 0.1053, 0.8074, 0.731], ["O", 0.9401, 0.615, 0.2054], ["O", 0.6886, 0.4095, 0.8089], ["Al", 0.3209, 0.6112, 0.0483], ["Hf", 0.8771, 0.3996, 0.0792], ["O", 0.0222, 0.4964, 0.9771], ["Al", 0.6401, 0.7595, 0.7135], ["O", 0.4106, 0.0358, 0.8897], ["Al", 0.4864, 0.7306, 0.8989], ["O", 0.2338, 0.0344, 0.4407], ["O", 0.5311, 0.7062, 0.4001], ["O", 0.9537, 0.8018, 0.6195], ["Al", 0.1887, 0.8128, 0.041], ["Hf", 0.9723, 0.6742, 0.0234], ["O", 0.78, 0.5368, 0.446], ["Al", 0.9993, 0.2355, 0.2629], ["O", 0.4963, 0.0348, 0.3745], ["N", 0.0226, 0.2441, 0.7041], ["O", 0.4917, 0.3124, 0.9125], ["O", 0.7088, 0.2884, 0.0339], ["O", 0.8442, 0.8613, 0.3715], ["O", 0.6201, 0.0544, 0.0242], ["O", 0.3989, 0.2529, 0.3861], ["Hf", 0.8126, 0.8956, 0.5712], ["O", 0.4973, 0.0355, 0.6555], ["O", 0.7241, 0.8936, 0.7469], ["O", 0.6499, 0.1459, 0.2431], ["Hf", 0.3891, 0.1035, 0.5068], ["Hf", 0.1527, 0.3449, 0.9983], ["Al", 0.2472, 0.8608, 0.4467], ["O", 0.8464, 0.0831, 0.6409], ["O", 0.3894, 0.3712, 0.7121], ["O", 0.6426, 0.1769, 0.7786], ["Hf", 0.6995, 0.9725, 0.2951], ["O", 0.2917, 0.1302, 0.6731], ["N", 0.0098, 0.619, 0.4293], ["N", 0.0548, 0.9806, 0.7905], ["O", 0.7988, 0.4161, 0.2516], ["Hf", 0.6654, 0.1427, 0.5971]]}, "run_times": ["r²SCAN and HSE06 on the channel's crystal in our DFT code (8 atoms): 8 s on 16 vCPUs (Intel Xeon).", "melt, quench and vibrations of the glass with PET-MAD, 6 runs (112 atoms): 1,191 to 1,265 s each on 4 vCPUs (Intel Xeon).", "r²SCAN relaxation of the glass in our DFT code, 6 runs (112 atoms): 150 to 450 s each on 16 vCPUs (AMD EPYC).", "levels of the glass in our DFT code, once with HSE06 and twice with dielectric-dependent PBE0, 6 runs (112 atoms): 351 to 1,227 s each on 16 vCPUs (AMD EPYC, Intel Xeon).", "melt and quench of the insulator on the channel with PET-MAD, 10 runs (286 atoms): 765 to 1,638 s each on 16 vCPUs (AMD EPYC, Intel Xeon).", "r²SCAN relaxation of the stack in our DFT code, 10 runs (382 atoms): 304 to 723 s each on 16 vCPUs (Intel Xeon)."]}